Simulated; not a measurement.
{"series": "Ions by the loss of NH2 from GaF₃₋ₙ(NH2)ₙ, in the gas", "what_changes": "the number of F ligands that NH2 replaces, n", "about": "These values are gathered from the members' own records, and the series may have further members that aren't given here. A pair of members is compared in the methods that have both. The methods disagree on it if two put it in opposite orders, each by more than any stated margin, and it's otherwise too close to tell if one is within that margin. Signs are counted likewise. A percentage is null where the mean size is within the margin. Agreement between methods doesn't show that they're right.", "quantities": [{"quantity": "the threshold at 0 K of dissociative attachment, with the electron on what is lost, in eV", "methods_and_checks": ["A threshold is the least energy that an electron has to bring for the parts at rest, with no barrier or resonance calculated, and a negative one means that the step gives out energy. Single points in PySCF, in a triple-zeta basis with diffuse functions (quadruple zeta for CCSD(T)), on ωB97X-D3(BJ) structures, with a shared spin–orbit shift and, unless the value is vertical, zero-point energy. A member may never have been made. Each ion has the lowest form that any start reached. Other isomers weren't searched for, and may lie lower. Thresholds of attachment aren't checked against measurements."], "members": [{"member": "e⁻ + GaF2(NH2) → GaF2 + NH2⁻", "ωB97M-V": 3.02, "PBE0-D3(BJ)": 3.04, "r²SCAN-D4": 2.94, "B2GP-PLYP-D3(BJ)": 3.07, "CCSD(T)": 3.09}, {"member": "e⁻ + Ga(NH2)3 → Ga(NH2)2 + NH2⁻", "ωB97M-V": 3.15, "PBE0-D3(BJ)": 3.14, "r²SCAN-D4": 3.03, "B2GP-PLYP-D3(BJ)": 3.17, "CCSD(T)": 3.16}], "agreement": {"margin": 0.05, "all methods": {"on_each_member's_sign": {"agree": 2, "disagree": 0}, "on_each_pair's_order": {"agree": 1, "disagree": 0}}, "PBE0-D3(BJ) against ωB97M-V": {"on_each_member's_sign": {"agree": 2, "disagree": 0}, "on_each_pair's_order": {"agree": 1, "disagree": 0}, "mean_difference": 0.005, "mean_absolute_difference_as_percent_of_the_mean_size": 0.5, "mean_absolute_difference_in_changes_between_members_as_percent_of_their_mean_size": 23.1}, "r²SCAN-D4 against ωB97M-V": {"on_each_member's_sign": {"agree": 2, "disagree": 0}, "on_each_pair's_order": {"agree": 1, "disagree": 0}, "mean_difference": -0.1, "mean_absolute_difference_as_percent_of_the_mean_size": 3.2, "mean_absolute_difference_in_changes_between_members_as_percent_of_their_mean_size": 30.8}, "B2GP-PLYP-D3(BJ) against ωB97M-V": {"on_each_member's_sign": {"agree": 2, "disagree": 0}, "on_each_pair's_order": {"agree": 1, "disagree": 0}, "mean_difference": 0.035, "mean_absolute_difference_as_percent_of_the_mean_size": 1.1, "mean_absolute_difference_in_changes_between_members_as_percent_of_their_mean_size": 23.1}, "CCSD(T) against ωB97M-V": {"on_each_member's_sign": {"agree": 2, "disagree": 0}, "on_each_pair's_order": {"agree": 1, "disagree": 0}, "mean_difference": 0.04, "mean_absolute_difference_as_percent_of_the_mean_size": 1.3, "mean_absolute_difference_in_changes_between_members_as_percent_of_their_mean_size": 46.2}}}, {"quantity": "the threshold at 0 K of dissociative ionisation, in eV", "methods_and_checks": ["A threshold is the least energy that an electron has to bring for the parts at rest, with no barrier or resonance calculated, and a negative one means that the step gives out energy. Single points in PySCF, in a triple-zeta basis with diffuse functions (quadruple zeta for CCSD(T)), on ωB97X-D3(BJ) structures, with a shared spin–orbit shift and, unless the value is vertical, zero-point energy. A member may never have been made. Each ion has the lowest form that any start reached. Other isomers weren't searched for, and may lie lower. The check that follows covers only the members that are marked as within it. On 16 measured thresholds of dissociative ionisation (of halomethanes, three hydrides and three carbonyls), ωB97M-V is off by a mean of 0.25 eV (2.1%), which passes the limit of 3% that was set beforehand, as do its trends."], "members": [{"member": "e⁻ + GaF2(NH2) → GaF2⁺ + NH2 + 2 e⁻", "ωB97M-V": 12.95, "PBE0-D3(BJ)": 12.88, "r²SCAN-D4": 12.86, "B2GP-PLYP-D3(BJ)": 12.95, "CCSD(T)": 13.05}, {"member": "e⁻ + Ga(NH2)3 → Ga(NH2)2⁺ + NH2 + 2 e⁻", "ωB97M-V": 10.4, "PBE0-D3(BJ)": 10.3, "r²SCAN-D4": 10.31, "B2GP-PLYP-D3(BJ)": 10.4, "CCSD(T)": 10.53}], "agreement": {"margin": 0.05, "all methods": {"on_each_member's_sign": {"agree": 2, "disagree": 0}, "on_each_pair's_order": {"agree": 1, "disagree": 0}}, "PBE0-D3(BJ) against ωB97M-V": {"on_each_member's_sign": {"agree": 2, "disagree": 0}, "on_each_pair's_order": {"agree": 1, "disagree": 0}, "mean_difference": -0.085, "mean_absolute_difference_as_percent_of_the_mean_size": 0.7, "mean_absolute_difference_in_changes_between_members_as_percent_of_their_mean_size": 1.2}, "r²SCAN-D4 against ωB97M-V": {"on_each_member's_sign": {"agree": 2, "disagree": 0}, "on_each_pair's_order": {"agree": 1, "disagree": 0}, "mean_difference": -0.09, "mean_absolute_difference_as_percent_of_the_mean_size": 0.8, "mean_absolute_difference_in_changes_between_members_as_percent_of_their_mean_size": 0.0}, "B2GP-PLYP-D3(BJ) against ωB97M-V": {"on_each_member's_sign": {"agree": 2, "disagree": 0}, "on_each_pair's_order": {"agree": 1, "disagree": 0}, "mean_difference": 0.0, "mean_absolute_difference_as_percent_of_the_mean_size": 0.0, "mean_absolute_difference_in_changes_between_members_as_percent_of_their_mean_size": 0.0}, "CCSD(T) against ωB97M-V": {"on_each_member's_sign": {"agree": 2, "disagree": 0}, "on_each_pair's_order": {"agree": 1, "disagree": 0}, "mean_difference": 0.115, "mean_absolute_difference_as_percent_of_the_mean_size": 1.0, "mean_absolute_difference_in_changes_between_members_as_percent_of_their_mean_size": 1.2}}}, {"quantity": "the threshold at 0 K of dissociative attachment, with the electron on what remains, in eV", "methods_and_checks": ["A threshold is the least energy that an electron has to bring for the parts at rest, with no barrier or resonance calculated, and a negative one means that the step gives out energy. Single points in PySCF, in a triple-zeta basis with diffuse functions (quadruple zeta for CCSD(T)), on ωB97X-D3(BJ) structures, with a shared spin–orbit shift and, unless the value is vertical, zero-point energy. A member may never have been made. Each ion has the lowest form that any start reached. Other isomers weren't searched for, and may lie lower. Thresholds of attachment aren't checked against measurements."], "members": [{"member": "e⁻ + GaF2(NH2) → GaF2⁻ + NH2", "ωB97M-V": 0.76, "PBE0-D3(BJ)": 0.79, "r²SCAN-D4": 0.72, "B2GP-PLYP-D3(BJ)": 0.88, "CCSD(T)": 0.91}, {"member": "e⁻ + Ga(NH2)3 → Ga(NH2)2⁻ + NH2", "ωB97M-V": 2.35, "PBE0-D3(BJ)": 2.33, "r²SCAN-D4": 2.21, "B2GP-PLYP-D3(BJ)": 2.4, "CCSD(T)": 2.39}], "agreement": {"margin": 0.05, "all methods": {"on_each_member's_sign": {"agree": 2, "disagree": 0}, "on_each_pair's_order": {"agree": 1, "disagree": 0}}, "PBE0-D3(BJ) against ωB97M-V": {"on_each_member's_sign": {"agree": 2, "disagree": 0}, "on_each_pair's_order": {"agree": 1, "disagree": 0}, "mean_difference": 0.005, "mean_absolute_difference_as_percent_of_the_mean_size": 1.6, "mean_absolute_difference_in_changes_between_members_as_percent_of_their_mean_size": 3.1}, "r²SCAN-D4 against ωB97M-V": {"on_each_member's_sign": {"agree": 2, "disagree": 0}, "on_each_pair's_order": {"agree": 1, "disagree": 0}, "mean_difference": -0.09, "mean_absolute_difference_as_percent_of_the_mean_size": 5.8, "mean_absolute_difference_in_changes_between_members_as_percent_of_their_mean_size": 6.3}, "B2GP-PLYP-D3(BJ) against ωB97M-V": {"on_each_member's_sign": {"agree": 2, "disagree": 0}, "on_each_pair's_order": {"agree": 1, "disagree": 0}, "mean_difference": 0.085, "mean_absolute_difference_as_percent_of_the_mean_size": 5.5, "mean_absolute_difference_in_changes_between_members_as_percent_of_their_mean_size": 4.4}, "CCSD(T) against ωB97M-V": {"on_each_member's_sign": {"agree": 2, "disagree": 0}, "on_each_pair's_order": {"agree": 1, "disagree": 0}, "mean_difference": 0.095, "mean_absolute_difference_as_percent_of_the_mean_size": 6.1, "mean_absolute_difference_in_changes_between_members_as_percent_of_their_mean_size": 6.9}}}]}